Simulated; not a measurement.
{"formula": "BaW2O4(PO4)2", "space_group": "P2_1/c", "property": "relaxed structure and formation energy", "method": {"name": "r²SCAN", "program": "dft", "known_error": "On oxides and halides in our tests, it missed measured formation enthalpies by 0.07 eV per atom and volumes by 1% on average. Its competing phases and elements may have used one too. Put on one zero, their energies agreed within 0.13 meV per atom in nine of ten, but about one magnetic run in fifty ended in another state."}, "notes": ["A learned potential took the relaxation's first steps, and DFT finished it. No distortion of lower symmetry was looked for, except any that an order of spins or orbitals brings, so the crystal may be unstable against one.", "The values with spin–orbit coupling rest on a further run, with no atom moved. All the others leave it out.", "The hull is built from a list of measured and predicted phases of these elements, in the same method. Most of those were relaxed by a learned potential and then loosely by DFT, which in a few left the potential's cell as it was.", "In our tests the cohesive energies of 22 transition metals missed by 0.4 eV per atom on average, and a compound carries its elements' errors in proportion.", "A label such as O1 counts that element's sites, in the structure's order.", "The formation energy is relative to bcc Ba, bcc W, black P (measured enthalpies usually start from red P or else from white P, which lies higher) and O₂ molecules.", "Our list of phases has no other structure of this formula, so none was compared.", "In a wide-gap oxide of Ti, V, Nb, Ta, Mo or W, the gap in r²SCAN is typically 0 to 15% below the measured edge of absorption, by our tests."], "values": {"formation_energy_eV_per_atom": -2.546, "energy_above_hull_meV_per_atom": 0, "cohesive_energy_eV_per_atom": 6.01, "band_gap_eV": 4.17, "gap_is_direct": false, "least_direct_gap_eV": 4.22, "density_g_per_cm3": 5.46, "volume_Å3_per_atom": 13.57, "magnetic_order": "none", "formation_energy_with_spin_orbit_eV_per_atom": -2.538, "band_gap_with_spin_orbit_eV": 4.1, "least_direct_gap_with_spin_orbit_eV": 4.15, "dimensions_of_bonding": 3, "is_polar": false, "nearest_neighbours_Å": {"P–O": 1.53, "W–O": 1.72, "Ba–O": 2.65}, "neighbours": {"Ba": "10 O at 2.65 to 3.26 Å [2 more O at 3.60 Å]", "W": "6 O (2 at 1.72 to 1.73 and 4 at 1.95 to 2.21 Å, the nearest two 102° apart) [WO₆ octahedron, uneven bonds, angles 76 to 102°]", "P": "4 O (2 at 1.53 and 2 at 1.55 Å)", "O1 and O4": "1 P at 1.53 to 1.55 Å, 1 W at 2.03 to 2.13 Å (P–O–W 132 to 140°) and 1 Ba at 2.95 to 3.26 Å", "O2": "1 P at 1.53 Å, 1 W at 2.21 Å (P–O–W 123°) and 1 Ba at 2.83 Å", "O3 and O5": "1 W at 1.72 to 1.73 Å and 1 Ba at 2.65 to 2.83 Å", "O6": "1 P at 1.55 Å and 1 W at 1.95 Å (P–O–W 135°)"}, "shortest_distances_of_other_pairs_Å": {"Ba–W": 3.84}, "lowest_mixture_of_other_formulas": [{"formula": "W2O3(PO4)2", "space_group": "Pnma", "share_of_atoms": 0.441, "formation_energy_eV_per_atom": -2.312, "structure_is_from": "the Materials Project"}, {"formula": "Ba2P2O7", "space_group": "Pnma", "share_of_atoms": 0.324, "formation_energy_eV_per_atom": -3.018, "structure_is_from": "the Materials Project"}, {"formula": "WO3", "space_group": "Pbcn", "share_of_atoms": 0.235, "formation_energy_eV_per_atom": -2.313, "structure_is_from": "the Materials Project"}], "energy_above_that_mixture_meV_per_atom": -5}, "structure": {"cell": {"a": 6.377, "b": 7.195, "c": 10.09, "beta": 94.71}, "sites": [["Ba", "2a", 0, 0, 0], ["W", "4e", 0.2678, 0.0298, 0.6739], ["P", "4e", 0.2384, 0.058, 0.3459], ["O", "4e", 0.0458, 0.5722, 0.8197], ["O", "4e", 0.2242, 0.1635, 0.4762], ["O", "4e", 0.2295, 0.686, 0.1006], ["O", "4e", 0.2471, 0.183, 0.2237], ["O", "4e", 0.3083, 0.5279, 0.3398], ["O", "4e", 0.4365, 0.567, 0.855]], "relaxed_in": "r²SCAN", "before_relaxation": {"source": "a guess, made by putting other elements into another crystal's structure, and relaxing or resizing it with learned potentials", "space_group": "P2_1/c", "cell": {"a": 6.393, "b": 7.207, "c": 10.034, "beta": 94.71}, "sites": [["Ba", "2a", 0, 0, 0], ["W", "4e", 0.2686, 0.0303, 0.6743], ["P", "4e", 0.238, 0.0571, 0.3451], ["O", "4e", 0.0454, 0.572, 0.8177], ["O", "4e", 0.2227, 0.1619, 0.4762], ["O", "4e", 0.2316, 0.6854, 0.1017], ["O", "4e", 0.2483, 0.1825, 0.2226], ["O", "4e", 0.3085, 0.5263, 0.3414], ["O", "4e", 0.4358, 0.5676, 0.8545]]}}, "notes_on_the_results": {"notes": ["Through its 10 O, Ba shares edges with 4 W and 2 P, and corners with 2 W and 2 P. Through its 6 O, W shares edges with 2 Ba, and corners with 1 Ba and 4 P. Through its 4 O, P shares an edge with 1 Ba, and corners with 1 Ba and 4 W.", "The relaxed crystal is itself among the listed phases, one built by analogy with a form of BaMo₂P₂O₁₂.", "No moments survive from a start with parallel spins.", "The band gap is indirect, from the zone-boundary point k = (0, 0.5, 0) to a point near k = (0.38, 0.23, −0.22). The least direct gap lies at a point near k = (0.43, 0.38, −0.14). Here k is in the reciprocal axes of the conventional cell."]}, "run_times": {"relaxation_and_ground_state": ["The learned potential PET-MAD, first guess at the structure, which DFT may not use (34 atoms): 10 s on 4 vCPUs (AMD EPYC).", "r²SCAN single point, 2 runs (34 atoms): 11 s (24 k-points, spin-polarised) and 19 s (90 k-points) on 16 vCPUs.", "r²SCAN single point (34 atoms, 18 k-points): 17 s on 4 vCPUs (AMD EPYC).", "r²SCAN relaxation (34 atoms, 24 k-points, 7 steps): 16 s on 16 vCPUs (AMD EPYC).", "r²SCAN single point with band energies, 3 runs (34 atoms, 24 k-points): from 15 s (bands at 40 k-points) to 24 s (bands at 45 k-points) on 16 vCPUs (AMD EPYC), summing to 62 s.", "r²SCAN+SOC single point with band energies (34 atoms, 18 k-points, bands at 16 k-points): 34 s on 16 vCPUs (AMD EPYC).", "Together these used 40 vCPU-minutes."]}}